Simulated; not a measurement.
{"formula": "C12H22CoN4O6", "space_group": "P-1", "property": "electric field gradients and quadrupole couplings", "method": {"name": "r²SCAN+rVV10", "program": "dft", "known_error": "In our tests on 74 crystals, none a known magnet or with a U, 83 quadrupole couplings lay typically 10% from the measured ones, but small ones can be far off, and in four salts with nearly degenerate d orbitals Fe's Mössbauer splittings were mostly 1.6 to 3 times too large."}, "notes": ["The gradients are for atoms at rest. Vzz is the tensor's principal value of largest size. A coupling is the size of eQVzz/h, for the isotope's tabulated quadrupole moment Q (Stone, IAEA, INDC(NDS)-0833, 2021). A site's number counts its element's sites in the structure's order.", "The gradients are those of the magnetic state, whose order, uneven filling of the orbitals or slight distortion can give a site a gradient or an asymmetry that the structure's symmetry forbids. Where it makes a site's atoms differ, the largest is given. An NQR line leaves out the hyperfine field of that order, which would split it.", "Our tests had no ²H, and no ¹⁴N in a molecule. Where water or a CH₃, NH₃ or NH₄ group turns, a measured coupling is an average, and can be far smaller.", "The remaining notes are on the crystal's structure and ground state.", "Without a U, the gap in r²SCAN+rVV10 of a compound with moments on an open d shell can be several times too narrow.", "r²SCAN+rVV10 can choose the wrong magnetic order, or give one to a crystal that really has none."], "caution": "Some of these results are doubtful; see the notes after them.", "structure": {"cell": {"a": 5.516, "b": 8.53, "c": 8.716, "alpha": 76.05, "beta": 76.81, "gamma": 72.55}, "sites": [["N", "2i", 0.2407, 0.793, 0.902], ["N", "2i", 0.4445, 0.3867, 0.2203], ["H", "2i", 0.035, 0.3511, 0.0376], ["H", "2i", 0.0874, 0.5649, 0.2339], ["H", "2i", 0.0944, 0.3648, 0.3617], ["H", "2i", 0.203, 0.8124, 0.5788], ["H", "2i", 0.2159, 0.1559, 0.7624], ["H", "2i", 0.2308, 0.5063, 0.4087], ["H", "2i", 0.3964, 0.9348, 0.4397], ["H", "2i", 0.3649, 0.419, 0.8126], ["H", "2i", 0.4496, 0.1086, 0.859], ["H", "2i", 0.3928, 0.1539, 0.2005], ["H", "2i", 0.4619, 0.7212, 0.4374], ["Co", "1a", 0, 0, 0], ["C", "2i", 0.1277, 0.868, 0.3375], ["C", "2i", 0.1578, 0.6552, 0.9062], ["C", "2i", 0.1982, 0.4604, 0.3107], ["C", "2i", 0.306, 0.8332, 0.4565], ["C", "2i", 0.3522, 0.5421, 0.8314], ["C", "2i", 0.4816, 0.7639, 0.8244], ["O", "2i", 0.0862, 0.1648, 0.6145], ["O", "2i", 0.2108, 0.9256, 0.1912], ["O", "2i", 0.2605, 0.1476, 0.8703]], "relaxed_in": "r²SCAN+rVV10", "starting_structure": "a measured one from the Crystallography Open Database"}, "values": {"sites": {"N1": {"Vzz_1e21_V_per_m2": -5.7, "asymmetry": 0.33, "isotope": "14N", "quadrupole_coupling_size_MHz": 2.82, "highest_NQR_line_MHz": 2.35}, "N2": {"Vzz_1e21_V_per_m2": -4.74, "asymmetry": 0.15, "isotope": "14N", "quadrupole_coupling_size_MHz": 2.34, "highest_NQR_line_MHz": 1.84}, "H1": {"Vzz_1e21_V_per_m2": 2.97, "asymmetry": 0.07, "isotope": "2H", "quadrupole_coupling_size_MHz": 0.205, "highest_NQR_line_MHz": 0.157}, "H2": {"Vzz_1e21_V_per_m2": 2.72, "asymmetry": 0.06, "isotope": "2H", "quadrupole_coupling_size_MHz": 0.188, "highest_NQR_line_MHz": 0.144}, "H3": {"Vzz_1e21_V_per_m2": 2.73, "asymmetry": 0.11, "isotope": "2H", "quadrupole_coupling_size_MHz": 0.189, "highest_NQR_line_MHz": 0.147}, "H4": {"Vzz_1e21_V_per_m2": 2.83, "asymmetry": 0.03, "isotope": "2H", "quadrupole_coupling_size_MHz": 0.196, "highest_NQR_line_MHz": 0.148}, "H5": {"Vzz_1e21_V_per_m2": 2.46, "asymmetry": 0.16, "isotope": "2H", "quadrupole_coupling_size_MHz": 0.17, "highest_NQR_line_MHz": 0.134}, "H6": {"Vzz_1e21_V_per_m2": 2.78, "asymmetry": 0.08, "isotope": "2H", "quadrupole_coupling_size_MHz": 0.192, "highest_NQR_line_MHz": 0.148}, "H7": {"Vzz_1e21_V_per_m2": 2.83, "asymmetry": 0.05, "isotope": "2H", "quadrupole_coupling_size_MHz": 0.195, "highest_NQR_line_MHz": 0.149}, "H8": {"Vzz_1e21_V_per_m2": 2.86, "asymmetry": 0.1, "isotope": "2H", "quadrupole_coupling_size_MHz": 0.198, "highest_NQR_line_MHz": 0.154}, "H9": {"Vzz_1e21_V_per_m2": 3.27, "asymmetry": 0.1, "isotope": "2H", "quadrupole_coupling_size_MHz": 0.226, "highest_NQR_line_MHz": 0.175}, "H10": {"Vzz_1e21_V_per_m2": 2.81, "asymmetry": 0.11, "isotope": "2H", "quadrupole_coupling_size_MHz": 0.194, "highest_NQR_line_MHz": 0.151}, "H11": {"Vzz_1e21_V_per_m2": 2.81, "asymmetry": 0.03, "isotope": "2H", "quadrupole_coupling_size_MHz": 0.194, "highest_NQR_line_MHz": 0.147}, "Co": {"Vzz_1e21_V_per_m2": 11.8, "asymmetry": 0.64, "Vzz_axis": "at 66° to its shortest bond (to N)", "isotope": "59Co", "quadrupole_coupling_size_MHz": 120, "highest_NQR_line_MHz": 24.6}, "C1": {"Vzz_1e21_V_per_m2": 3.94, "asymmetry": 0.43}, "C2": {"Vzz_1e21_V_per_m2": -2.02, "asymmetry": 0.11}, "C3": {"Vzz_1e21_V_per_m2": 3.65, "asymmetry": 0.16}, "C4": {"Vzz_1e21_V_per_m2": -0.67, "asymmetry": 0.8}, "C5": {"Vzz_1e21_V_per_m2": -2.25, "asymmetry": 0.6}, "C6": {"Vzz_1e21_V_per_m2": -1.86, "asymmetry": 0.31}, "O1": {"Vzz_1e21_V_per_m2": -12.7, "asymmetry": 0.44, "isotope": "17O", "quadrupole_coupling_size_MHz": 7.88, "highest_NQR_line_MHz": 2.28}, "O2": {"Vzz_1e21_V_per_m2": 10.3, "asymmetry": 0.98, "isotope": "17O", "quadrupole_coupling_size_MHz": 6.39, "highest_NQR_line_MHz": 1.7}, "O3": {"Vzz_1e21_V_per_m2": -11.1, "asymmetry": 0.92, "isotope": "17O", "quadrupole_coupling_size_MHz": 6.85, "highest_NQR_line_MHz": 1.84}}}, "ground_state": {"method": "r²SCAN+rVV10", "program": "dft", "energy_above_hull_meV_per_atom": 132, "magnetic_order": "ferromagnetic", "kind_of_order_is_decided_in_this_method": false}, "notes_on_the_results": {"notes": ["By Löwdin's projections, Co's d orbitals hold 7.25 electrons, and dxy + dx²−y² − (dxz + dyz)/2 − dz² is +0.17, with z along the axis of Vzz. These counts move charge from anions to cations, so they compare only between sites with like neighbours, and to about 0.03 electron. A positive imbalance makes Vzz more positive, but uneven p orbitals, which aren't counted, often outweigh it.", "Where the asymmetry is near 1, Vzz's sign and axis say little.", "The remaining notes are on the crystal's structure and ground state.", "Its volume ends 6% smaller than in the measured structure from which it began. The calculation leaves out thermal and zero-point expansion.", "The magnetic order is undecided, since the lowest states are too close to rank with confidence."]}, "run_times": {"this_property": ["r²SCAN+rVV10 single point with electric field gradients, 2 runs (45 atoms, 120 k-points, spin-polarised): 1.9 min each on 16 vCPUs.", "r²SCAN+rVV10 single point (45 atoms, 120 k-points, spin-polarised): 1.9 min on 16 vCPUs (AMD EPYC).", "Together these used 91 vCPU-minutes."]}}